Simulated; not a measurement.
{"material": "amorphous SiO₂/largely crystalline HfO₂ with an oxide layer of 75% La and 25% Mg", "family": "dipole layers between amorphous silica and largely crystalline hafnia", "design": {"dopant": "La", "codopant": "Mg", "share": 25}, "added_cations_1e14_per_cm2": {"La": 5.44, "Mg": 1.81}, "method": "Learned potentials made this structure. NEP89 quenched the two films, and PET-MAD relaxed them, and then, with every mass set to 25 u, melted the middle of the stack at 5000 K, held it at 3200 K for 4.5 ps, cooled it to 1400 K in 9 ps and then to 100 K, and relaxed it. r²SCAN at 500 eV (PAW, Γ point, dipole correction) then relaxed it for up to 12 steps, towards 0.12 eV/Å. Atoms tagged 0 stayed where the potentials put them, and those tagged 2 moved as one body. The undoped stacks' and crystalline oxides' values were calculated beforehand in the DFT code, with the same PAW files. A threshold shift is the vacuum step of a blank, which is the same stack with a layer of HfO₂, less this stack's.", "check_against_measurements": "This method missed its check: for six elements, differences between mean shifts were 0.32 V off, where 0.25 was allowed and predicting no change gives 0.44. That supports a large change's direction, and not its size. The other quantities are unchecked.", "limits": "There is no silicon channel, gate metal or fixed charge, and the layer was put at the interface by hand. The potentials have no explicit long-range electrostatics. PET-MAD's energies favour large dipoles more than r²SCAN's do, so it probably exaggerates differences between layers. The slab's free faces can set its gap. The melt's height is fixed by an assumed volume for each oxide, which the added thickness mostly repeats.", "note": "This is one small glass. Its step scatters from glass to glass by 0.6 to 1.2 V, depending on the layer, so only the mean of many is a prediction. A state's shares are as the DFT code divides it among the atoms, and another division would give other shares.", "zero_of_the_shifts": "The blank only adds HfO₂ to HfO₂, which should shift nothing, yet its vacuum step lies 0.26 ± 0.05 V from that of the stack with no layer, for an unknown cause. So the zero of these shifts is unsure by about that much, and those from the blank were mostly more negative than the measured ones.", "threshold_shift_of_all_cells_V": {"mean": -0.544, "standard_error": 0.069, "cells": 126, "mean_from_the_stack_with_no_layer": -0.279}, "r2SCAN": {"vacuum_step_hafnia_less_silica_eV": -1.282, "slab_gap_eV": 4.262, "highest_filled_state_shares": {"Si": 0.03, "O": 0.94, "Hf": 0.01, "La": 0.01, "Mg": 0.02}, "lowest_empty_state_shares": {"Si": 0.0, "O": 0.42, "Hf": 0.52, "La": 0.06, "Mg": 0.0}, "threshold_shift_V": -0.74, "largest_force_left_eV_per_angstrom": 0.098, "dopants": {"La": {"effective_coordination_number": 5.92, "oxygen_bond_angstrom": 2.464, "share_of_its_oxygens_on_Si": 0.37, "share_of_its_oxygens_on_Hf": 0.74}, "Mg": {"effective_coordination_number": 4.47, "oxygen_bond_angstrom": 2.062, "share_of_its_oxygens_on_Si": 0.5, "share_of_its_oxygens_on_Hf": 0.75}}, "Si_O_Si_bridges": 41, "oxygens_on_one_Si": 14, "O_O_bonds": 0}, "structure_from_the_learned_potentials": {"cell_angstrom": [10.5, 10.5, 29.0], "elements": "Si O Si O Si O Si Si O O O Si O Si O O O Si O O O O Si O Si O O O O Si O O O O O O Si Si Si Si Si O O O O O Si O O O O O O O O O Si O O O Si Si O O O Si O Si O O Si Si O O Hf Hf O O Hf O Hf O O O O Hf Hf O Hf O Hf O O Hf O O O O O Hf O Hf O O O O Hf O O O O Hf O O Hf O O Hf Hf O O Hf O Hf Hf O Hf O O O Hf O O O Hf O O O O O O Hf Hf O O La O O O La O O La La La O La O Mg O O O Mg", "tags": "0101000011111101111111011001100100101110100001111000001000010100110100101212211221211221122211122111212111112212111122111222121212212212221212221111111111111111111", "positions_angstrom": [[3.743, 9.258, 7.242], [2.735, 3.854, 13.275], [0.996, 9.025, 6.4], [3.576, 7.079, 13.682], [5.669, 6.847, 7.408], [3.729, 0.395, 7.455], [1.188, 6.043, 6.081], [9.689, 3.949, 5.849], [9.819, 8.989, 12.047], [2.961, 1.233, 12.413], [6.779, 3.878, 13.142], [8.736, 1.046, 9.261], [5.095, 5.362, 11.78], [10.146, 3.225, 10.995], [6.398, 7.084, 8.833], [3.323, 9.62, 14.555], [7.22, 6.396, 16.084], [9.549, 2.841, 14.033], [10.463, 4.433, 9.942], [8.84, 10.068, 9.865], [4.678, 4.924, 15.407], [1.084, 2.616, 11.381], [3.985, 4.706, 6.202], [7.945, 7.768, 10.758], [2.539, 2.798, 12.044], [5.349, 4.508, 5.276], [6.988, 3.467, 7.11], [9.076, 2.167, 10.383], [4.007, 9.336, 12.048], [10.188, 5.199, 8.515], [9.614, 4.097, 7.477], [7.42, 10.115, 12.068], [8.946, 6.193, 8.799], [3.477, 3.138, 6.441], [9.561, 3.481, 12.508], [4.702, 2.614, 8.522], [1.595, 7.687, 16.853], [0.582, 7.979, 11.894], [4.74, 2.443, 10.111], [4.295, 1.884, 7.138], [6.367, 4.461, 11.647], [2.595, 9.152, 6.092], [4.532, 5.652, 7.452], [8.241, 4.316, 5.144], [0.747, 9.041, 8.011], [4.649, 0.85, 10.532], [3.234, 8.568, 13.299], [0.366, 6.512, 12.452], [1.148, 7.921, 10.355], [8.18, 1.117, 6.106], [0.695, 7.567, 5.734], [9.844, 1.242, 8.115], [0.072, 10.287, 5.912], [0.232, 5.026, 5.263], [2.16, 10.29, 10.226], [2.716, 5.594, 5.677], [6.854, 4.629, 5.958], [5.634, 1.477, 6.325], [7.288, 1.22, 8.516], [6.075, 2.971, 10.872], [9.772, 1.103, 6.464], [8.432, 9.238, 11.213], [5.046, 8.304, 6.905], [3.22, 8.6, 8.635], [7.446, 5.196, 10.653], [7.66, 6.544, 9.75], [6.85, 6.189, 6.468], [1.772, 8.969, 9.299], [0.929, 5.877, 7.692], [10.278, 2.436, 5.665], [3.374, 0.115, 11.264], [7.044, 1.832, 7.02], [9.33, 1.229, 20.111], [2.968, 3.169, 21.843], [4.518, 0.043, 15.866], [1.719, 6.661, 23.43], [5.822, 4.915, 23.853], [0.145, 7.088, 17.436], [5.551, 8.999, 18.604], [0.572, 4.912, 23.856], [1.72, 3.163, 23.43], [4.109, 1.74, 20.146], [8.217, 3.162, 21.844], [6.907, 8.364, 19.997], [1.556, 2.16, 18.767], [9.631, 8.411, 22.325], [6.969, 3.164, 23.43], [4.125, 3.253, 17.907], [5.664, 1.924, 18.677], [0.575, 8.412, 23.85], [4.382, 8.415, 22.325], [5.496, 10.165, 22.04], [4.292, 4.952, 20.206], [8.048, 0.312, 16.056], [1.741, 9.28, 17.178], [0.574, 1.414, 23.853], [8.216, 6.666, 21.843], [8.284, 1.83, 14.422], [5.214, 6.858, 18.471], [8.564, 7.619, 16.803], [3.015, 4.917, 23.802], [0.669, 2.426, 16.89], [0.245, 6.66, 22.04], [6.916, 1.713, 17.063], [4.091, 8.606, 20.001], [1.75, 5.189, 19.474], [8.254, 9.854, 19.78], [9.684, 8.448, 20.211], [0.247, 3.164, 22.039], [2.966, 10.163, 21.842], [4.878, 2.013, 15.039], [9.632, 4.911, 22.327], [2.885, 6.821, 17.357], [7.774, 9.345, 17.696], [2.886, 3.411, 19.656], [1.631, 7.859, 19.594], [8.266, 1.417, 23.801], [1.718, 10.162, 23.427], [10.487, 6.642, 19.468], [9.533, 4.901, 20.245], [9.117, 9.074, 15.478], [9.632, 1.414, 22.326], [5.824, 1.413, 23.855], [6.968, 6.664, 23.428], [8.888, 3.113, 19.527], [3.016, 8.414, 23.8], [3.271, 6.666, 19.442], [3.016, 1.415, 23.795], [6.966, 3.456, 19.219], [8.263, 4.915, 23.798], [4.382, 4.915, 22.326], [6.52, 0.354, 19.517], [8.267, 8.414, 23.802], [8.216, 10.165, 21.844], [3.56, 3.234, 15.954], [5.496, 3.164, 22.041], [2.967, 6.664, 21.843], [5.825, 8.416, 23.852], [1.289, 7.55, 15.273], [0.243, 10.162, 22.04], [6.363, 10.403, 14.976], [4.384, 1.414, 22.324], [6.97, 10.164, 23.431], [5.495, 6.666, 22.038], [8.582, 6.646, 18.574], [7.07, 4.098, 15.519], [9.364, 4.208, 14.921], [0.399, 2.108, 14.506], [1.66, 8.805, 12.841], [6.328, 1.279, 13.0], [3.479, 3.195, 10.776], [9.967, 0.82, 16.651], [2.302, 10.221, 19.375], [6.835, 5.964, 19.862], [0.947, 5.425, 14.298], [1.721, 4.032, 16.152], [0.868, 10.117, 15.003], [2.514, 1.401, 16.16], [4.236, 5.311, 13.427], [9.636, 3.377, 17.77], [4.46, 0.258, 17.936], [5.109, 8.704, 16.626], [4.842, 6.746, 16.445]]}, "structure_after_r2SCAN": {"cell_angstrom": [10.5, 10.5, 29.0], "elements": "Si O Si O Si O Si Si O O O Si O Si O O O Si O O O O Si O Si O O O O Si O O O O O O Si Si Si Si Si O O O O O Si O O O O O O O O O Si O O O Si Si O O O Si O Si O O Si Si O O Hf Hf O O Hf O Hf O O O O Hf Hf O Hf O Hf O O Hf O O O O O Hf O Hf O O O O Hf O O O O Hf O O Hf O O Hf Hf O O Hf O Hf Hf O Hf O O O Hf O O O Hf O O O O O O Hf Hf O O La O O O La O O La La La O La O Mg O O O Mg", "tags": "0101000011111101111111011001100100101110100001111000001000010100110100101212211221211221122211122111212111112212111122111222121212212212221212221111111111111111111", "positions_angstrom": [[3.743, 9.258, 7.242], [2.616, 3.833, 13.285], [0.996, 9.025, 6.4], [3.812, 7.244, 13.843], [5.669, 6.847, 7.408], [3.729, 0.395, 7.455], [1.188, 6.043, 6.081], [9.689, 3.949, 5.849], [9.884, 8.993, 12.013], [2.821, 1.23, 12.383], [6.478, 4.027, 13.093], [8.731, 1.028, 9.246], [4.881, 5.454, 11.584], [10.026, 3.259, 10.965], [6.398, 7.084, 8.833], [3.047, 9.727, 14.447], [6.86, 6.467, 15.798], [9.209, 2.947, 13.886], [10.464, 4.418, 9.917], [8.887, 10.049, 9.829], [4.42, 4.944, 15.261], [0.91, 2.608, 11.463], [3.985, 4.706, 6.202], [7.973, 7.79, 10.751], [2.39, 2.794, 12.04], [5.349, 4.508, 5.276], [6.988, 3.467, 7.11], [9.005, 2.169, 10.352], [4.04, 9.418, 12.062], [10.188, 5.199, 8.515], [9.614, 4.097, 7.477], [7.486, 10.182, 12.024], [8.946, 6.193, 8.799], [3.477, 3.138, 6.441], [9.31, 3.62, 12.384], [4.702, 2.614, 8.522], [1.241, 7.756, 16.551], [0.569, 7.884, 11.773], [4.611, 2.499, 10.1], [4.295, 1.884, 7.138], [6.182, 4.572, 11.573], [2.595, 9.152, 6.092], [4.532, 5.652, 7.452], [8.241, 4.316, 5.144], [0.747, 9.041, 8.011], [4.562, 0.904, 10.531], [3.244, 8.611, 13.283], [0.241, 6.419, 12.256], [1.108, 7.833, 10.236], [8.18, 1.117, 6.106], [0.695, 7.567, 5.734], [9.844, 1.242, 8.115], [0.072, 10.287, 5.912], [0.232, 5.026, 5.263], [2.107, 10.251, 10.227], [2.716, 5.594, 5.677], [6.854, 4.629, 5.958], [5.634, 1.477, 6.325], [7.288, 1.22, 8.516], [5.936, 3.069, 10.818], [9.772, 1.103, 6.464], [8.473, 9.26, 11.198], [5.046, 8.304, 6.905], [3.22, 8.6, 8.635], [7.361, 5.252, 10.661], [7.661, 6.568, 9.749], [6.85, 6.189, 6.468], [1.763, 8.938, 9.279], [0.929, 5.877, 7.692], [10.278, 2.436, 5.665], [3.305, 0.128, 11.254], [7.044, 1.832, 7.02], [8.949, 1.287, 19.791], [2.564, 3.23, 21.515], [4.281, 0.186, 15.673], [1.315, 6.722, 23.102], [5.418, 4.976, 23.526], [-0.197, 7.08, 17.078], [5.178, 9.059, 18.365], [0.169, 4.973, 23.528], [1.316, 3.224, 23.102], [3.735, 1.799, 19.861], [7.813, 3.224, 21.516], [6.56, 8.415, 19.696], [1.186, 2.175, 18.516], [9.227, 8.472, 21.998], [6.565, 3.224, 23.102], [3.769, 3.261, 17.602], [5.274, 1.965, 18.421], [0.171, 8.473, 23.522], [3.978, 8.476, 21.997], [5.092, 10.226, 21.712], [3.924, 5.007, 19.881], [7.755, 0.302, 15.795], [1.307, 9.345, 16.874], [0.17, 1.475, 23.525], [7.812, 6.727, 21.515], [7.983, 1.912, 14.252], [4.843, 6.936, 18.167], [8.225, 7.657, 16.485], [2.612, 4.978, 23.474], [0.357, 2.437, 16.63], [-0.159, 6.721, 21.712], [6.469, 1.61, 16.791], [3.701, 8.638, 19.725], [1.387, 5.232, 19.131], [7.903, 9.918, 19.457], [9.319, 8.508, 19.885], [-0.157, 3.225, 21.711], [2.562, 10.224, 21.514], [4.624, 2.089, 14.783], [9.228, 4.972, 21.999], [2.551, 6.923, 17.028], [7.502, 9.4, 17.404], [2.527, 3.47, 19.314], [1.254, 7.898, 19.218], [7.862, 1.478, 23.473], [1.314, 10.223, 23.099], [10.117, 6.687, 19.138], [9.155, 4.948, 19.914], [8.8, 9.1, 15.157], [9.228, 1.475, 21.998], [5.42, 1.474, 23.527], [6.564, 6.725, 23.101], [8.514, 3.169, 19.211], [2.612, 8.474, 23.472], [2.906, 6.717, 19.098], [2.612, 1.476, 23.467], [6.608, 3.521, 18.816], [7.859, 4.976, 23.47], [3.978, 4.976, 21.998], [6.145, 0.387, 19.232], [7.863, 8.475, 23.474], [7.812, 10.226, 21.516], [3.215, 3.292, 15.594], [5.092, 3.225, 21.713], [2.563, 6.725, 21.515], [5.421, 8.477, 23.524], [1.002, 7.614, 14.956], [-0.161, 10.224, 21.712], [6.09, 10.422, 14.675], [3.98, 1.474, 21.996], [6.566, 10.225, 23.103], [5.091, 6.727, 21.71], [8.229, 6.697, 18.258], [6.712, 4.1, 15.47], [8.996, 4.301, 14.778], [0.083, 2.245, 14.328], [1.739, 8.61, 12.648], [6.137, 1.282, 12.811], [3.301, 3.183, 10.743], [9.671, 0.824, 16.35], [1.92, 10.28, 19.065], [6.447, 6.022, 19.539], [0.522, 5.439, 14.228], [1.393, 4.089, 15.986], [0.569, 10.151, 14.681], [2.195, 1.466, 15.881], [4.141, 5.391, 13.309], [9.249, 3.358, 17.451], [4.036, 0.302, 17.719], [4.874, 8.836, 16.382], [4.529, 6.909, 16.0]]}, "run_times": ["melt and quench of 2 cells with the learned potential PET-MAD, 64 runs (163 atoms): 2,056 to 5,463 s each on 4 vCPUs (AMD EPYC, Intel Xeon).", "r²SCAN relaxation, 126 runs (163 atoms): 130 to 1,142 s each on 16 vCPUs (AMD EPYC, Intel Xeon).", "HSE06 single point, 4 runs (163 atoms): 418 to 1,018 s each on 16 vCPUs (AMD EPYC, Intel Xeon)."]}